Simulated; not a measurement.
{"formula": "Mn5Ru3", "space_group": "Pmmm", "property": "magnetic ground state among collinear orders", "method": {"name": "r²SCAN", "program": "dft", "known_error": "On metals of V to Ni other than oxides and halides in our tests, it told rightly whether a magnet has a net moment or is an antiferromagnet in 82 of 96, made strong magnets' net moments 14% too large on average, and gave moments to 13 of 22 that have no magnetic order. Its competing phases and elements may have used any of our builds. Put on one zero, their energies agreed within 0.13 meV per atom in nine of ten, but about one magnetic run in fifty ended in another state."}, "notes": ["The moments are spins alone, and a site's is that within a sphere whose radius is about 0.4 of its atom's shortest bond.", "A label such as Mn1 counts that element's sites, in the structure's order.", "The polarisation is averaged over about 0.1 eV.", "Moments that are too large can reverse the polarisation's sign, as they do in iron.", "In our tests r²SCAN made most magnetic metals' net moments too large, a few by over half. A weak moment can be several times too large, and even a large one may not be real.", "r²SCAN's large moments on Mn made several metals' volumes over 5% too large in our tests."], "caution": "Some of these results are doubtful; see the notes after them.", "structure": {"cell": {"a": 3.098, "b": 4.203, "c": 8.383}, "sites": [["Mn", "1a", 0, 0, 0], ["Mn", "1c", 0, 0, 0.5], ["Mn", "1f", 0.5, 0.5, 0], ["Mn", "2r", 0, 0.5, 0.2527], ["Ru", "1h", 0.5, 0.5, 0.5], ["Ru", "2s", 0.5, 0, 0.2471]], "relaxed_in": "r²SCAN", "starting_structure": "a calculated one from the Alexandria database"}, "values": {"magnetic_order": "ferrimagnetic", "kind_of_order_is_decided_in_this_method": true, "net_moment_μB_per_formula_unit": 10.58, "magnetisation_T": 1.13, "site_moments_μB": {"Mn1": 3.6, "Mn2": 3.54, "Mn3": -3.54, "Mn4": 3.55, "Ru1": -0.14}, "spin_polarisation_at_fermi_level_percent": 70, "list_of_orders": [{"order": "the ground state's order (spins opposed in all of the Mn1–Mn3 pairs at 2.62 Å, all of the Mn3–Mn4 pairs at 2.67 Å and none of the Mn2–Mn4 pairs at 2.97 Å)", "energy_meV_per_magnetic_atom": -172}, {"order": "spins opposed in all of the Mn1–Mn3 pairs at 2.62 Å, half of the Mn3–Mn4 pairs at 2.67 Å and half of the Mn2–Mn4 pairs at 2.97 Å", "energy_meV_per_magnetic_atom": -139}, {"order": "spins opposed in all of the Mn1–Mn3 pairs at 2.62 Å, none of the Mn3–Mn4 pairs at 2.67 Å and all of the Mn2–Mn4 pairs at 2.97 Å", "energy_meV_per_magnetic_atom": -117}, {"order": "parallel spins", "energy_meV_per_magnetic_atom": 0}]}, "ground_state": {"method": "r²SCAN", "program": "dft", "energy_above_hull_meV_per_atom": 20}, "notes_on_the_results": {"notes": ["By their coarse meshes of k-points, the list's energies can be several meV off.", "Spins are opposed in all of the Mn1–Mn3 pairs at 2.61 Å and in all of the Mn3–Mn4 pairs at 2.62 Å.", "This is the lowest state found from 29 collinear starts. The list's distances and energies, per Mn, are from rougher runs with fewer k-points, on the structure relaxed from parallel spins. With the two compared states relaxed and with the full k-points, this state lies 184 meV per Mn below parallel spins. The list leaves out further states, from −105 up."]}}